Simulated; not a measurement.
{"formula": "AgTiF5", "space_group": "Immm", "property": "Seebeck coefficient against doping and temperature", "of": {"carriers": "holes"}, "method": {"name": "Boltzmann equation at a constant relaxation time, on HSE06's bands with spin–orbit coupling, as our own script fitted them to its levels and r²SCAN's", "program": "The DFT code and BoltzTraP2 26.3.1", "known_error": "In our only tests with gaps over 1 eV in r²SCAN, on three oxides and TiCoSb, whose gaps reach 2.2 eV, it fell short of all 14 measured coefficients, typically by a third."}, "notes": ["BoltzTraP2 interpolated the bands from 192 k-points that symmetry leaves distinct, and misses further points near the edges by about 1 meV.", "Each mass is that of one parabolic band with as many holes and the same conductivity or Seebeck coefficient.", "While one sign of carrier conducts, the coefficient depends on how the relaxation time changes with energy, and not on its length. The second set of values has scattering in proportion to the density of states, which in doped crystals missed measurements by more, nearly always falling short, and sometimes had the wrong sign.", "Doping only moves the Fermi level in the static crystal's bands, which is crude at 10²¹ per cm³. Phonon drag and polarons are left out, and whether the crystal can be so doped or so heated isn't calculated.", "The remaining notes are on the crystal's structure and ground state.", "r²SCAN puts Cu's and Ag's filled d levels too high, so such a compound's gap is typically 1 to 2 eV too narrow, and can close."], "caution": "Some of these results are doubtful; see the notes after them.", "values": {"net_doping_per_cm3": [1e+18, 1e+19, 1e+20, 1e+21], "seebeck_coefficient_microvolt_per_K": {"300 K": [759, 561, 364, 178], "600 K": [821, 623, 424, 226], "900 K": [843, 645, 446, 246]}, "seebeck_coefficient_with_scattering_by_density_of_states_microvolt_per_K": {"300 K": [688, 490, 296, 129], "600 K": [784, 586, 388, 196], "900 K": [821, 622, 424, 226]}, "seebeck_coefficient_by_axis_microvolt_per_K": {"a": {"300 K": [725, 527, 330, 143], "600 K": [816, 618, 420, 228], "900 K": [875, 677, 479, 285]}, "b": {"300 K": [744, 546, 352, 191], "600 K": [863, 665, 468, 275], "900 K": [895, 696, 498, 300]}, "c": {"300 K": [763, 565, 368, 180], "600 K": [819, 620, 422, 223], "900 K": [836, 638, 439, 238]}}, "conductivity_over_relaxation_time_1e18_per_ohm_m_s": {"300 K": [0.0097, 0.097, 0.96, 9.0], "600 K": [0.0074, 0.074, 0.74, 7.0], "900 K": [0.0057, 0.057, 0.56, 5.4]}, "conductivity_over_relaxation_time_by_axis_1e18_per_ohm_m_s": {"a": {"300 K": [0.0026, 0.026, 0.25, 2.1], "600 K": [0.0016, 0.016, 0.16, 1.5], "900 K": [0.0013, 0.013, 0.13, 1.3]}, "b": {"300 K": [0.0014, 0.013, 0.13, 1.1], "600 K": [0.0012, 0.012, 0.12, 1.2], "900 K": [0.0011, 0.011, 0.11, 1.1]}, "c": {"300 K": [0.025, 0.25, 2.5, 24], "600 K": [0.019, 0.19, 1.9, 18], "900 K": [0.015, 0.15, 1.4, 14]}}, "fermi_level_below_the_valence_band_top_eV": {"300 K": [-0.16, -0.1, -0.04, 0.03], "600 K": [-0.39, -0.27, -0.15, -0.02], "900 K": [-0.63, -0.45, -0.27, -0.08]}, "conductivity_mass_in_electron_masses": {"300 K": [2.9, 2.9, 2.9, 3.1], "600 K": [3.8, 3.8, 3.8, 4.0], "900 K": [5.0, 5.0, 5.0, 5.2]}, "seebeck_mass_in_electron_masses": {"300 K": [7.8, 7.8, 7.9, 7.9], "600 K": [6.3, 6.3, 6.3, 6.0], "900 K": [5.0, 5.0, 5.0, 4.7]}, "highest_power_factor_over_relaxation_time_1e10_W_per_m_K2_s": {"300 K": 29, "600 K": 36, "900 K": 33}, "doping_at_that_power_factor_per_cm3": {"300 K": 1e+21, "600 K": 1e+21, "900 K": 1e+21}, "seebeck_coefficient_at_that_power_factor_microvolt_per_K": {"300 K": 178, "600 K": 226, "900 K": 246}, "gap_of_these_bands_eV": 3.3}, "structure": {"cell": {"a": 3.897, "b": 6.775, "c": 8.36}, "sites": [["Ag", "2a", 0, 0, 0], ["Ti", "2c", 0.5, 0.5, 0], ["F", "2d", 0.5, 0, 0.5], ["F", "4h", 0, 0.274, 0.5], ["F", "4i", 0, 0, 0.281]], "relaxed_in": "r²SCAN", "starting_structure": "a calculated one from the Alexandria database"}, "ground_state": {"method": "r²SCAN", "program": "dft", "energy_above_hull_meV_per_atom": 5, "magnetic_order": "none"}, "notes_on_the_results": {"notes": ["The bands are r²SCAN's, corrected by a fit to HSE06's own levels at 60 k-points. Near the edges the fit misses a point that is left out of it by about 2 meV, on average.", "The bands have a gap of 3.30 eV, against a gap of 1.81 eV in r²SCAN with spin–orbit coupling.", "Within 0.3 eV of their top, the valence bands have maxima at the zone-boundary point k = (0.5, 0, 0.5) (2 valleys), at the zone-boundary point k = (0, 0.5, 0.5) (2 valleys, 0.06 eV lower) and at the zone-boundary point k = (0, 0.5, 0.5) (2 valleys, 0.18 eV lower). Here k is in the reciprocal axes of the conventional cell. Valleys with a barrier of under 15 meV between them count as one.", "The values without an axis are for grains of all orientations side by side. It can conduct under 5% as well along b as it does at best, so the coefficient there is of little use.", "The highest power factor is sought among the dopings of 10¹⁷ to 10²¹ per cm³ that give the coefficient the carriers' own sign, and leave the Fermi level within 0.5 eV of the gap. At 300, 600 and 900 K it is still rising at one of those limits."]}, "run_times": {"this_property": ["r²SCAN+SOC single point with band energies, 2 runs (7 atoms, 96 k-points): 7 s (bands at 71 k-points) and 13 s (bands at 150 k-points) on 16 vCPUs (AMD EPYC).", "r²SCAN+SOC single point with band energies, 2 runs (7 atoms, 96 k-points): 10 s (bands at 12 k-points) and 10 s (bands at 11 k-points) on 4 vCPUs (AMD EPYC).", "Gaussian-process model of a hybrid's correction to the bands, 3 runs: 1 to 2 s each on 4 vCPUs (AMD EPYC), summing to 4 s.", "HSE06+SOC single point with band energies, 2 runs (7 atoms, 45 k-points, light settings): 37 s (bands at 28 k-points) and 41 s (bands at 20 k-points) on 16 vCPUs (AMD EPYC).", "BoltzTraP2, band interpolation and Boltzmann transport (7 atoms, 8 bands, 192 irreducible k-points): 5 s on 4 vCPUs (AMD EPYC).", "BoltzTraP2, band interpolation and search for valleys (7 atoms, 8 bands, 192 irreducible k-points): 3 s on 4 vCPUs (AMD EPYC).", "Together these used 28 vCPU-minutes."]}}